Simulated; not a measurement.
{"formula": "SrCaMgAs2", "space_group": "Cmc2_1", "property": "band gap under pressure", "method": {"name": "r²SCAN+rVV10, from cells of slightly less and more volume with the shape and atoms relaxed, at 0 K", "program": "dft", "known_error": "In our tests of r²SCAN on nine mostly stiff crystals without moments, the gap's dE/d ln V was on average 1.0 eV from the measured one and its dE/dP 7 meV per GPa, though a soft crystal's error per GPa can be many times that."}, "notes": ["The remaining notes are on the crystal's structure and ground state.", "The gap in r²SCAN+rVV10 is typically 20 to 30% too narrow, by our tests."], "structure": {"cell": {"a": 4.376, "b": 16.999, "c": 7.066}, "sites": [["Sr", "4a", 0, 0.1994, 0], ["Ca", "4a", 0, 0.0282, 0.309], ["Mg", "4a", 0, 0.404, 0.1455], ["As", "4a", 0, 0.1695, 0.5476], ["As", "4a", 0, 0.4419, 0.519]], "relaxed_in": "r²SCAN+rVV10", "starting_structure": "a calculated one, made by putting other elements into a structure from the Materials Project or the Crystallography Open Database and relaxing it with the learned potential PET-OMat"}, "values": {"gap_slope_with_pressure_meV_per_GPa": -95.8, "gap_slope_with_log_volume_eV": 4.08, "least_direct_gap_slope_with_log_volume_eV": 3.25, "hydrostatic_bulk_modulus_GPa": 42.6}, "ground_state": {"method": "r²SCAN+rVV10", "program": "dft", "energy_above_hull_meV_per_atom": 0, "band_gap_eV": 1.27, "magnetic_order": "none"}, "notes_on_the_results": {"notes": ["With 2% less and more volume (steps of 0.02 in ln V), and the shape and atoms relaxed, the pressure changes by +0.89 and −0.82 GPa, which is a bulk modulus of 42.6 GPa. Each 1% of volume changes a by 0.17%, b by 0.19% and c by 0.64%.", "The r²SCAN+rVV10 gap changes by −82 meV when squeezed and by +81 meV when stretched, so dE/d ln V is 4.08 eV and dE/dP is −95.8 meV per GPa.", "The least direct gap changes by −65 meV when squeezed and by +65 meV when stretched, so its dE/d ln V is 3.25 eV and its dE/dP is −76.2 meV per GPa."]}, "run_times": {"this_property": ["r²SCAN+rVV10 relaxation in a fixed cell, 6 runs (10 atoms, 162 k-points): from 17 s (2 steps) to 30 s (4 steps) on 16 vCPUs (AMD EPYC), summing to 2.2 min.", "r²SCAN+rVV10 single point with band energies, 3 runs (10 atoms): from 13 s (40 k-points, bands at 28 k-points) to 35 s (48 k-points, bands at 51 k-points) on 4 vCPUs (AMD EPYC), summing to 74 s.", "Together these used 41 vCPU-minutes."]}}